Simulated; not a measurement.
{"formula": "La4NiIr3", "space_group": "Pmm2", "property": "orbital make-up of the electronic states", "method": {"name": "r²SCAN, with Löwdin's projections of the states", "program": "our DFT code", "known_error": "In our tests on 61 crystals, our DFT code and VASP agreed within 0.05 eV on a centre and 1 point on a share nine times in ten, but another choice of orbitals often changes a share by 10 to 60% of itself, and typically moves a centre by 0.1 eV, or by 0.3 for an early metal's d and 0.7 for a metal's p."}, "notes": ["Our DFT code projects the states on free atoms' orbitals, made orthogonal by Löwdin's method, and our own script averages over energy, so counts and shares are approximate.", "A shell's centre is the mean energy of the middle 80% of its filled states, over all its element's atoms, and its marks are the means around their 10% and 90% points. Its count includes its share of the bonds, so a formally empty shell has one too.", "Energies are from the Fermi level, and states are counted down to −12 eV, or −17 for La 5d. A shell may have gaps between its marks, so its centre is a mean and needn't be a level. Weight in a distant band can pull a mark far out, and the centre too.", "Densities of states are of both spins, and are converged to about 5%, except beside narrow peaks and in dips. Those at the Fermi level are averaged over about 0.1 eV, so beside a steep edge they take in its tail.", "The rest of the states lies in shells that aren't named, such as most elements' outer s, or in no orbital, as between the atoms. Most metals' empty p shells aren't projected on, so their neighbours' counts and shares take in part of that weight.", "The d shell of La is wide enough to take in part of the neighbours' states, so its weight in the filled states and at the Fermi level can be too high.", "The f shell of La is empty in the free atom, so its count is mixed in from other states, and its weight in the filled states and at the Fermi level depends much on the projection.", "These states are calculated without spin–orbit coupling, which would split Ir 5d."], "values": {"filled_shells": {"La 5d": {"electrons_per_atom": 2.2, "centre_eV": -2.43, "lower_mark_eV": -4.2, "upper_mark_eV": -0.8}, "La 4f": {"electrons_per_atom": 0.2, "centre_eV": -1.78, "lower_mark_eV": -3.3, "upper_mark_eV": -0.6}, "Ni 3d": {"electrons_per_atom": 8.9, "centre_eV": -1.56, "lower_mark_eV": -2.8, "upper_mark_eV": -0.8}, "Ir 5d": {"electrons_per_atom": 8.1, "centre_eV": -2.31, "lower_mark_eV": -3.5, "upper_mark_eV": -1.1}}, "states_at_the_fermi_level_per_eV_per_atom": 0.44, "mean_states_per_eV_per_atom_in_ranges_from_the_fermi_level": {"−1.5 to 0 eV": 1.29, "−0.3 to 0 eV": 0.36, "0 to 0.3 eV": 0.55, "0 to 1.5 eV": 0.79}, "shares_at_the_fermi_level_percent": {"La 5d": 47, "Ir 5d": 15, "Ni 3d": 9, "La 4f": 5, "the rest": 23}, "states_at_the_fermi_level_per_eV_per_atom_of_its_element": {"La 5d": 0.41, "La 4f": 0.046, "Ni 3d": 0.33, "Ir 5d": 0.18}}, "structure": {"cell": {"a": 4.031, "b": 4.217, "c": 11.208}, "sites": [["La", "1a", 0, 0, 0], ["La", "1b", 0, 0.5, 0.2738], ["La", "1c", 0.5, 0, 0.4931], ["La", "1d", 0.5, 0.5, 0.7746], ["Ni", "1a", 0, 0, 0.7029], ["Ir", "1b", 0, 0.5, 0.566], ["Ir", "1c", 0.5, 0, 0.2247], ["Ir", "1d", 0.5, 0.5, 0.0411]], "relaxed_in": "r²SCAN", "starting_structure": "a calculated one from the Alexandria database"}, "ground_state": {"method": "r²SCAN", "program": "our DFT code", "energy_above_hull_meV_per_atom": 28, "magnetic_order": "none"}, "notes_on_the_results": {"notes": ["Within 1.5 eV of the Fermi level the density of states, per eV and atom and averaged over about 0.1 eV, is highest (2.75) at −1.45 eV. It stays above half of that from −2.03 to −0.78 eV, which reaches beyond those 1.5 eV. Within 1.5 eV of the Fermi level it is lowest (0.18) at −0.35 eV."]}, "run_times": {"this_property": ["Our DFT code, r²SCAN single point with density of states (8 atoms, 324 k-points, 1,536-point k-mesh for the density of states): 58 s on 16 vCPUs (AMD EPYC)."]}}